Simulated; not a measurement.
{"formula": "VMn2Co", "space_group": "P4/mmm", "property": "magnetic ground state among collinear orders", "method": {"name": "r²SCAN", "program": "dft", "known_error": "On metals of V to Ni other than oxides and halides in our tests, it told rightly whether a magnet has a net moment or is an antiferromagnet in 82 of 96, made strong magnets' net moments 14% too large on average, and gave moments to 13 of 22 that have no magnetic order. Its competing phases and elements may have used any of our builds. Put on one zero, their energies agreed within 0.13 meV per atom in nine of ten, but about one magnetic run in fifty ended in another state."}, "notes": ["The moments are spins alone, and a site's is that within a sphere whose radius is about 0.4 of its atom's shortest bond.", "Moments that are too large can reverse the polarisation's sign, as they do in iron.", "r²SCAN puts the magnetic metals Cr, Fe and Co too low in energy beside many of their compounds, so one that has been made can seem unstable, most of all where that element is among its competing phases.", "In our tests r²SCAN made most magnetic metals' net moments too large, a few by over half. A weak moment can be several times too large, and even a large one may not be real."], "caution": "Some of these results are doubtful; see the notes after them.", "values": {"magnetic_order": "ferrimagnetic", "kind_of_order_is_decided_in_this_method": true, "net_moment_μB_per_formula_unit": 4.93, "magnetisation_T": 1.15, "site_moments_μB": {"V": -1.99, "Mn": 2.92, "Co": 1.71}, "spin_polarisation_at_fermi_level_percent": -40, "list_of_orders": [{"order": "the ground state's order (spins opposed in none of the Co–Mn pairs at 2.50 Å, all of the Mn–V pairs at 2.57 Å and none of the Mn–Mn pairs at 2.94 Å)", "energy_meV_per_magnetic_atom": 0}, {"order": "spins opposed in half of the Co–Mn pairs at 2.50 Å, all of the Mn–V pairs at 2.57 Å and none of the Mn–Mn pairs at 2.94 Å", "energy_meV_per_magnetic_atom": 136}, {"order": "spins opposed in half of the Co–Mn pairs at 2.50 Å and none of the Mn–Mn pairs at 2.94 Å (0.1 μB on V)", "energy_meV_per_magnetic_atom": 231}]}, "structure": {"cell": {"a": 2.94, "c": 5.779}, "sites": [["V", "1a", 0, 0, 0], ["Mn", "2h", 0.5, 0.5, 0.2606], ["Co", "1b", 0, 0, 0.5]], "relaxed_in": "r²SCAN", "starting_structure": "a calculated one from the Alexandria database"}, "ground_state": {"method": "r²SCAN", "program": "dft", "energy_above_hull_meV_per_atom": 53}, "notes_on_the_results": {"notes": ["By their coarse meshes of k-points, the list's energies can be several meV off.", "The polarisation is averaged over about 0.1 eV, and is negative since it favours the minority spin.", "Another structure of this formula, one built by analogy with a form of CrMn₂Co, in space group Fm-3m, lies 24 meV per atom below the crystal.", "Spins are parallel out to 2.50 Å, and opposed in all of the Mn–V pairs at 2.57 Å and in none of the Mn–Mn pairs at 2.77 Å.", "This is the lowest state found from 20 collinear starts. The list's distances and energies, per V or Mn or Co atom, are from rougher runs with fewer k-points, on the structure relaxed from parallel spins. Some spins of a parallel start turned over by themselves, so there is no relaxed parallel state to compare with. The list leaves out further states, from +298 up."]}}